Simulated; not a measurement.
{"material": "amorphous SiO₂/largely crystalline HfO₂ with an oxide layer of 50% Nb and 50% Ti", "family": "dipole layers between amorphous silica and largely crystalline hafnia", "design": {"dopant": "Nb", "codopant": "Ti", "share": 50}, "added_cations_1e14_per_cm2": {"Nb": 3.63, "Ti": 3.63}, "method": "Learned potentials made this structure. NEP89 quenched the two films, and PET-MAD relaxed them, and then, with every mass set to 25 u, melted the middle of the stack at 5000 K, held it at 3200 K for 4.5 ps, cooled it to 1400 K in 9 ps and then to 100 K, and relaxed it. r²SCAN at 500 eV (PAW, Γ point, dipole correction) then relaxed it for up to 12 steps, towards 0.12 eV/Å. Atoms tagged 0 stayed where the potentials put them, and those tagged 2 moved as one body. The undoped stacks' and crystalline oxides' values were calculated beforehand in the DFT code, with the same PAW files. A threshold shift is the vacuum step of a blank, which is the same stack with a layer of HfO₂, less this stack's.", "check_against_measurements": "This method missed its check: for six elements, differences between mean shifts were 0.32 V off, where 0.25 was allowed and predicting no change gives 0.44. That supports a large change's direction, and not its size. The other quantities are unchecked. No measured shift was compared for Nb. Measured with Ti alone, in other stacks: about +0.25 V for 1 nm of its oxide (Maeng et al., Applied Physics Letters 96, 082905, 2010).", "limits": "There is no silicon channel, gate metal or fixed charge, and the layer was put at the interface by hand. The potentials have no explicit long-range electrostatics. PET-MAD's energies favour large dipoles more than r²SCAN's do, so it probably exaggerates differences between layers. The slab's free faces can set its gap. The melt's height is fixed by an assumed volume for each oxide, which the added thickness mostly repeats.", "note": "This is one small glass. Its step scatters from glass to glass by 0.6 to 1.2 V, depending on the layer, so only the mean of many is a prediction. A state's shares are as the DFT code divides it among the atoms, and another division would give other shares.", "zero_of_the_shifts": "The blank only adds HfO₂ to HfO₂, which should shift nothing, yet its vacuum step lies 0.26 ± 0.05 V from that of the stack with no layer, for an unknown cause. So the zero of these shifts is unsure by about that much, and those from the blank were mostly more negative than the measured ones. This layer's mean shift is negative from the blank and positive from the stack with no layer, so the calculation doesn't show which way it moves a threshold.", "threshold_shift_of_all_cells_V": {"mean": -0.101, "standard_error": 0.06, "cells": 127, "mean_from_the_stack_with_no_layer": 0.162}, "r2SCAN": {"vacuum_step_hafnia_less_silica_eV": -1.1, "slab_gap_eV": 3.261, "highest_filled_state_shares": {"O": 0.95, "Si": 0.0, "Hf": 0.04, "Ti": 0.0, "Nb": 0.0}, "lowest_empty_state_shares": {"O": 0.25, "Si": 0.01, "Hf": 0.03, "Ti": 0.41, "Nb": 0.31}, "threshold_shift_V": -0.323, "largest_force_left_eV_per_angstrom": 0.036, "dopants": {"Nb": {"effective_coordination_number": 4.49, "oxygen_bond_angstrom": 1.915, "share_of_its_oxygens_on_Si": 0.29, "share_of_its_oxygens_on_Hf": 0.41}, "Ti": {"effective_coordination_number": 4.57, "oxygen_bond_angstrom": 1.889, "share_of_its_oxygens_on_Si": 0.3, "share_of_its_oxygens_on_Hf": 0.55}}, "Si_O_Si_bridges": 43, "oxygens_on_one_Si": 10, "O_O_bonds": 0}, "structure_from_the_learned_potentials": {"cell_angstrom": [10.5, 10.5, 29.0], "elements": "O O Si O O O O O O Si Si O Si Si Si O O O Si O O O Si O O O Si Si O O Si O O O Si O Si O O Si O O O O O Si O Si O Si Si O O Si Si Si O O O O O Si O O O O Si Si O O O O Hf Hf O Hf O O Hf O Hf O O Hf Hf O Hf O Hf O O O O O O Hf O O O O O Hf O Hf O O Hf Hf O O Hf O O O O O O O O O Hf O O O O Hf O O Hf Hf Hf O O Hf O Hf Hf O O O O O Hf O O O O O Ti O O Ti O Nb O O O O O Nb Ti Ti O O Nb O O Nb O O", "tags": "10000100011111010100010000011110100100011101110110011100100100010010101011121212111122212122221111112211112121212221212212112212111122222222112211111111111111111111111111", "positions_angstrom": [[5.262, 4.769, 9.96], [2.27, 1.735, 8.224], [4.449, 5.534, 6.026], [8.019, 7.15, 5.033], [8.524, 3.012, 6.258], [10.356, 4.742, 10.385], [5.318, 6.712, 5.285], [0.569, 9.319, 8.473], [6.514, 10.289, 7.524], [2.023, 2.482, 9.584], [2.039, 9.678, 12.051], [5.644, 9.045, 9.48], [8.365, 1.722, 12.295], [9.645, 9.254, 12.393], [6.81, 8.898, 8.341], [8.583, 2.621, 10.903], [5.598, 1.404, 5.66], [8.319, 9.019, 8.965], [6.651, 0.181, 5.925], [6.735, 7.722, 7.231], [9.37, 0.597, 7.677], [10.122, 8.813, 13.936], [8.494, 4.187, 7.37], [1.124, 5.967, 8.149], [9.398, 8.479, 6.724], [2.342, 7.92, 7.002], [1.857, 1.486, 6.636], [9.787, 3.252, 9.997], [3.094, 1.958, 10.657], [3.135, 3.127, 16.661], [5.545, 2.253, 13.712], [7.057, 4.287, 8.071], [4.098, 5.587, 12.135], [2.818, 5.676, 5.932], [5.484, 4.293, 8.415], [8.528, 6.473, 14.19], [4.62, 2.615, 6.158], [8.17, 0.663, 5.489], [8.886, 5.684, 6.954], [4.031, 8.892, 9.732], [2.334, 9.03, 13.491], [4.051, 7.236, 9.922], [1.88, 10.378, 6.404], [3.318, 9.437, 11.097], [0.51, 2.192, 10.112], [1.228, 5.302, 9.636], [4.791, 5.529, 7.621], [4.712, 5.23, 13.687], [4.147, 1.887, 13.001], [1.972, 9.331, 7.637], [1.638, 6.504, 6.682], [6.787, 1.731, 12.788], [8.908, 0.191, 12.137], [4.938, 6.157, 10.78], [9.27, 1.555, 6.354], [6.573, 7.714, 5.611], [1.85, 6.132, 10.871], [0.367, 1.914, 6.077], [4.869, 4.063, 5.426], [5.427, 1.636, 15.239], [4.868, 2.918, 7.76], [9.285, 6.987, 6.072], [3.149, 9.836, 8.629], [6.232, 6.819, 11.49], [9.59, 3.572, 8.398], [6.321, 9.27, 5.139], [2.758, 2.087, 12.237], [9.541, 9.507, 7.98], [0.554, 9.254, 11.526], [3.066, 2.214, 5.839], [10.048, 7.121, 16.498], [0.346, 6.641, 5.681], [9.262, 4.548, 16.628], [8.422, 4.595, 19.859], [10.151, 0.565, 20.368], [3.167, 0.801, 22.429], [6.568, 0.725, 20.228], [8.416, 9.893, 21.951], [4.962, 9.998, 19.502], [6.665, 7.488, 23.964], [3.287, 8.377, 17.132], [0.935, 6.386, 13.392], [8.265, 3.29, 18.248], [8.359, 9.866, 19.891], [10.166, 6.049, 22.441], [3.162, 4.675, 23.914], [8.42, 3.384, 23.537], [3.05, 6.533, 16.585], [4.918, 8.636, 23.535], [6.769, 8.69, 19.791], [1.418, 7.165, 22.148], [4.915, 1.92, 22.144], [4.917, 7.167, 22.146], [3.164, 9.925, 23.897], [5.186, 2.618, 18.197], [6.455, 7.007, 18.609], [2.229, 4.059, 9.351], [1.593, 8.987, 16.17], [5.258, 5.481, 18.288], [9.85, 8.674, 19.388], [10.165, 7.487, 23.963], [3.167, 6.048, 22.441], [4.668, 8.184, 18.652], [10.084, 1.866, 18.548], [3.603, 0.03, 17.851], [3.218, 5.078, 14.32], [6.666, 6.051, 22.438], [1.578, 4.484, 19.902], [10.17, 2.234, 23.957], [6.863, 5.951, 20.317], [8.417, 8.639, 23.536], [8.406, 0.772, 18.442], [8.422, 4.643, 21.958], [1.421, 1.919, 22.139], [1.412, 9.891, 21.95], [3.019, 3.227, 19.627], [6.669, 9.931, 23.907], [3.182, 0.109, 20.327], [4.922, 9.892, 21.951], [10.171, 4.677, 23.915], [1.351, 9.915, 19.721], [3.166, 2.231, 23.964], [8.481, 5.895, 18.201], [3.185, 5.688, 20.338], [4.912, 4.641, 21.958], [4.916, 3.384, 23.539], [4.784, 9.123, 15.909], [6.667, 4.678, 23.909], [4.742, 4.274, 19.756], [0.038, 7.046, 18.456], [2.189, 4.849, 16.196], [10.207, 5.931, 20.24], [8.415, 7.168, 22.146], [10.168, 0.8, 22.431], [6.666, 2.237, 23.96], [1.417, 8.635, 23.535], [6.666, 0.802, 22.432], [3.169, 7.485, 23.967], [10.166, 9.929, 23.906], [8.418, 1.919, 22.144], [7.203, 8.285, 17.05], [6.669, 3.347, 20.117], [1.419, 3.384, 23.537], [1.417, 4.64, 21.956], [2.89, 0.84, 15.417], [1.07, 0.649, 18.259], [1.058, 5.193, 18.014], [10.281, 3.363, 19.863], [10.2, 7.01, 14.666], [1.841, 0.764, 12.569], [5.997, 0.333, 17.653], [9.06, 1.921, 15.228], [5.572, 3.878, 13.754], [1.537, 10.223, 14.844], [7.892, 0.567, 15.583], [1.974, 3.492, 12.489], [8.54, 8.132, 12.012], [6.866, 8.897, 14.146], [0.347, 5.018, 15.404], [4.15, 1.532, 16.752], [2.07, 5.353, 12.535], [6.843, 2.049, 18.764], [5.678, 6.43, 14.082], [0.069, 0.778, 15.048], [7.163, 7.389, 13.175], [1.774, 8.164, 18.714], [10.22, 2.743, 16.709], [6.566, 9.679, 16.062], [8.104, 3.575, 15.514], [9.217, 2.394, 13.467]]}, "structure_after_r2SCAN": {"cell_angstrom": [10.5, 10.5, 29.0], "elements": "O O Si O O O O O O Si Si O Si Si Si O O O Si O O O Si O O O Si Si O O Si O O O Si O Si O O Si O O O O O Si O Si O Si Si O O Si Si Si O O O O O Si O O O O Si Si O O O O Hf Hf O Hf O O Hf O Hf O O Hf Hf O Hf O Hf O O O O O O Hf O O O O O Hf O Hf O O Hf Hf O O Hf O O O O O O O O O Hf O O O O Hf O O Hf Hf Hf O O Hf O Hf Hf O O O O O Hf O O O O O Ti O O Ti O Nb O O O O O Nb Ti Ti O O Nb O O Nb O O", "tags": "10000100011111010100010000011110100100011101110110011100100100010010101011121212111122212122221111112211112121212221212212112212111122222222112211111111111111111111111111", "positions_angstrom": [[5.327, 4.834, 9.954], [2.27, 1.735, 8.224], [4.449, 5.534, 6.026], [8.019, 7.15, 5.033], [8.524, 3.012, 6.258], [10.438, 4.799, 10.364], [5.318, 6.712, 5.285], [0.569, 9.319, 8.473], [6.514, 10.289, 7.524], [2.083, 2.524, 9.57], [2.227, 9.828, 12.091], [5.684, 9.115, 9.488], [8.528, 1.865, 12.26], [9.842, 9.434, 12.357], [6.81, 8.898, 8.341], [8.637, 2.725, 10.858], [5.598, 1.404, 5.66], [8.322, 9.019, 8.958], [6.651, 0.181, 5.925], [6.735, 7.722, 7.231], [9.37, 0.597, 7.677], [10.312, 9.066, 13.903], [8.494, 4.187, 7.37], [1.124, 5.967, 8.149], [9.398, 8.479, 6.724], [2.342, 7.92, 7.002], [1.857, 1.486, 6.636], [9.858, 3.32, 9.982], [3.195, 2.041, 10.622], [3.42, 3.455, 16.635], [5.745, 2.478, 13.644], [7.057, 4.287, 8.071], [4.262, 5.779, 12.114], [2.818, 5.676, 5.932], [5.484, 4.293, 8.415], [8.747, 6.696, 14.194], [4.62, 2.615, 6.158], [8.17, 0.663, 5.489], [8.886, 5.684, 6.954], [4.082, 8.954, 9.73], [2.533, 9.212, 13.539], [4.14, 7.302, 9.907], [1.88, 10.378, 6.404], [3.48, 9.551, 11.116], [0.583, 2.264, 10.137], [1.311, 5.334, 9.627], [4.791, 5.529, 7.621], [4.921, 5.452, 13.642], [4.365, 2.079, 12.92], [1.972, 9.331, 7.637], [1.638, 6.504, 6.682], [6.975, 1.885, 12.775], [9.074, 0.345, 12.098], [5.102, 6.266, 10.741], [9.27, 1.555, 6.354], [6.573, 7.714, 5.611], [1.982, 6.179, 10.817], [0.367, 1.914, 6.077], [4.869, 4.063, 5.426], [5.68, 1.913, 15.184], [4.868, 2.918, 7.76], [9.285, 6.987, 6.072], [3.149, 9.836, 8.629], [6.422, 6.921, 11.417], [9.59, 3.572, 8.398], [6.321, 9.27, 5.139], [2.946, 2.249, 12.21], [9.541, 9.507, 7.98], [0.759, 9.44, 11.51], [3.066, 2.214, 5.839], [10.393, 7.475, 16.4], [0.346, 6.641, 5.681], [9.492, 4.892, 16.5], [8.808, 5.012, 19.763], [10.536, 0.978, 20.251], [3.559, 1.225, 22.326], [6.949, 1.131, 20.128], [8.808, 10.317, 21.847], [5.351, 10.373, 19.414], [7.057, 7.912, 23.861], [3.633, 8.671, 17.083], [1.178, 6.659, 13.294], [8.618, 3.715, 18.153], [8.744, 10.291, 19.782], [10.558, 6.473, 22.337], [3.554, 5.099, 23.811], [8.812, 3.808, 23.434], [3.337, 6.857, 16.493], [5.31, 9.06, 23.432], [7.163, 9.101, 19.669], [1.81, 7.589, 22.045], [5.307, 2.344, 22.041], [5.309, 7.591, 22.043], [3.556, 10.349, 23.794], [5.54, 2.976, 18.114], [6.84, 7.395, 18.516], [2.299, 4.092, 9.302], [1.918, 9.355, 16.212], [5.658, 5.857, 18.183], [10.184, 9.096, 19.204], [10.557, 7.911, 23.86], [3.559, 6.472, 22.338], [5.034, 8.552, 18.583], [10.454, 2.285, 18.448], [3.926, 0.372, 17.803], [3.439, 5.29, 14.289], [7.058, 6.475, 22.334], [1.97, 4.892, 19.814], [10.562, 2.659, 23.854], [7.236, 6.357, 20.225], [8.809, 9.063, 23.432], [8.77, 1.197, 18.323], [8.814, 5.067, 21.854], [1.813, 2.343, 22.035], [1.804, 10.315, 21.847], [3.404, 3.631, 19.548], [7.061, 10.355, 23.804], [3.572, 0.548, 20.234], [5.314, 10.316, 21.848], [10.563, 5.101, 23.812], [1.761, 10.358, 19.604], [3.559, 2.655, 23.861], [8.826, 6.298, 18.102], [3.576, 6.099, 20.22], [5.304, 5.065, 21.855], [5.308, 3.808, 23.436], [5.06, 9.475, 15.814], [7.059, 5.102, 23.806], [5.124, 4.685, 19.67], [0.401, 7.45, 18.354], [2.451, 5.165, 16.151], [10.572, 6.361, 20.137], [8.807, 7.592, 22.043], [10.56, 1.224, 22.328], [7.058, 2.662, 23.857], [1.809, 9.059, 23.432], [7.058, 1.226, 22.329], [3.561, 7.909, 23.863], [10.558, 10.353, 23.802], [8.81, 2.343, 22.041], [7.527, 8.635, 16.917], [7.048, 3.748, 20.024], [1.811, 3.808, 23.433], [1.809, 5.064, 21.852], [3.166, 1.183, 15.376], [1.45, 1.094, 18.145], [1.412, 5.578, 17.942], [10.652, 3.78, 19.766], [10.449, 7.276, 14.589], [2.057, 0.925, 12.615], [6.338, 0.659, 17.568], [9.341, 2.219, 15.133], [5.783, 4.098, 13.645], [1.827, 10.535, 14.844], [8.161, 0.874, 15.433], [2.171, 3.65, 12.477], [8.784, 8.271, 11.952], [7.106, 9.102, 14.034], [0.619, 5.341, 15.321], [4.435, 1.866, 16.712], [2.258, 5.52, 12.511], [7.202, 2.451, 18.674], [5.894, 6.64, 14.054], [0.333, 1.053, 15.04], [7.387, 7.569, 13.119], [2.15, 8.554, 18.688], [10.522, 3.124, 16.587], [6.844, 10.008, 15.945], [8.363, 3.854, 15.41], [9.449, 2.595, 13.352]]}, "run_times": ["melt and quench of 2 cells with the learned potential PET-MAD, 64 runs (170 atoms): 3,146 to 6,176 s each on 4 vCPUs (AMD EPYC, Intel Xeon).", "r²SCAN relaxation, 128 runs (170 atoms): 121 to 944 s each on 16 vCPUs (AMD EPYC, Intel Xeon).", "HSE06 single point, 4 runs (170 atoms): 525 to 1,645 s each on 16 vCPUs (AMD EPYC, Intel Xeon)."]}